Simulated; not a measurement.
{"formula": "Ta2Ru", "space_group": "I4/mmm", "property": "magnetic moments under pressure", "method": {"name": "r²SCAN, from cells of slightly less and more volume with the shape and atoms relaxed, at 0 K", "program": "dft", "known_error": "In our tests of r²SCAN on three strongly magnetic metals, the net moment's fall with pressure was within 12% of the measured one in two of them, but three times too small in YFe₂, and in 29 crystals whose d ln m/d ln V was 1 or more, another meta-GGA found no magnetic order in half, and typically differed by a factor of two in the rest."}, "notes": ["The values leave out spin–orbit coupling."], "caution": "The crystal's structure or ground state is in some doubt; see the notes after the results.", "structure": {"cell": {"a": 3.184, "c": 9.752}, "sites": [["Ta", "4e", 0, 0, 0.3375], ["Ru", "2a", 0, 0, 0]], "relaxed_in": "r²SCAN", "starting_structure": "a calculated one from the Alexandria database"}, "values": {"log_moment_slope_with_log_volume": 6.34, "hydrostatic_bulk_modulus_GPa": 248}, "ground_state": {"method": "r²SCAN", "program": "dft", "energy_above_hull_meV_per_atom": 15, "magnetic_order": "ferromagnetic"}, "notes_on_the_results": {"notes": ["With 2% less and more volume (steps of 0.02 in ln V), and the shape and atoms relaxed, in the same magnetic order, the pressure changes by +5.17 and −4.75 GPa, which is a bulk modulus of 248 GPa. Each 1% of volume changes a by 0.31% and c by 0.39%.", "The integral of the spin density's size, which is 0.10 μB per atom, changes by −12.37% when squeezed and by +12.97% when stretched, so d ln m/d ln V is 6.34. The net moment changes by −0.021 and +0.021 μB per formula unit.", "The remaining notes are on the crystal's structure and ground state.", "DFT often gives a metal weak moments that the real one lacks, so this one's may not be real."]}, "run_times": {"this_property": ["r²SCAN relaxation in a fixed cell, 7 runs (3 atoms, 4,608 k-points, spin-polarised): from 6 s (1 step) to 30 s (2 steps) on 16 vCPUs, summing to 2.1 min."]}}